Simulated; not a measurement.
{"formula": "La5Fe2Ag", "space_group": "I4/mcm", "property": "electric field gradients and quadrupole couplings", "method": {"name": "r²SCAN", "program": "dft", "known_error": "In our tests on 74 crystals, none a known magnet or with a U, 83 quadrupole couplings lay typically 10% from the measured ones, but small ones can be far off, and in four salts with nearly degenerate d orbitals Fe's Mössbauer splittings were mostly 1.6 to 3 times too large."}, "notes": ["The gradients are for atoms at rest. Vzz is the tensor's principal value of largest size. A coupling is the size of eQVzz/h, for the isotope's tabulated quadrupole moment Q (Stone, IAEA, INDC(NDS)-0833, 2021). A site's number counts its element's sites in the structure's order.", "The remaining notes are on the crystal's structure and ground state.", "r²SCAN puts the magnetic metals Cr, Fe and Co too low in energy beside many of their compounds, so one that has been made can seem unstable, most of all where that element is among its competing phases.", "r²SCAN can give a metal moments that are too large, or that the real one lacks, and can choose the wrong order."], "caution": "Some of these results are doubtful; see the notes after them.", "values": {"sites": {"La1": {"Vzz_1e21_V_per_m2": 4.09, "asymmetry": 0.18, "Vzz_axis": "along c (towards a neighbouring Ag)", "isotope": "139La", "quadrupole_coupling_size_MHz": 20.4, "highest_NQR_line_MHz": 4.36}, "La2": {"Vzz_1e21_V_per_m2": 6.49, "asymmetry": 0.1, "isotope": "139La", "quadrupole_coupling_size_MHz": 32.3, "highest_NQR_line_MHz": 6.92}, "Fe": {"Vzz_1e21_V_per_m2": -4.54, "asymmetry": 0.79}, "Ag": {"Vzz_1e21_V_per_m2": -3.71, "asymmetry": 0.73}}}, "structure": {"cell": {"a": 8.072, "c": 14.127}, "sites": [["La", "4c", 0, 0, 0], ["La", "16l", 0.1701, 0.6701, 0.1374], ["Fe", "8h", 0.3925, 0.8925, 0], ["Ag", "4a", 0, 0, 0.25]], "relaxed_in": "r²SCAN", "starting_structure": "a guess, made by putting other elements into a known structure and scaling its cell"}, "ground_state": {"method": "r²SCAN", "program": "dft", "energy_above_hull_meV_per_atom": 123, "magnetic_order": "antiferromagnetic"}, "notes_on_the_results": {"notes": ["At Fe and Ag, a coarser mesh of k-points may change the gradient by up to a quarter, or by 0.04 × 10²¹ V/m² where it is small.", "The gradients are those of the magnetic state, whose order, uneven filling of the orbitals or slight distortion can give a site a gradient or an asymmetry that the structure's symmetry forbids. Where it makes a site's atoms differ, the largest is given. Vzz runs from +4.49 to +6.49 at La2 and from −4.54 to +3.82 at Fe. An NQR line leaves out the hyperfine field of that order, which would split it.", "The remaining notes are on the crystal's structure and ground state.", "In its magnetic order, a distortion shifts atoms by up to 0.01 Å, which is averaged out in the structure that is given."]}, "run_times": {"this_property": ["r²SCAN single point with electric field gradients, 2 runs (32 atoms, spin-polarised): 94 s (128 k-points) and 2.7 min (60 k-points) on 16 vCPUs."]}}